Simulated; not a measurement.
{"formula": "Ge4As2Te7", "space_group": "R-3m", "property": "Seebeck coefficient against doping and temperature", "of": {"carriers": "electrons"}, "method": {"name": "Boltzmann equation at a constant relaxation time, on r²SCAN's bands with spin–orbit coupling and without rVV10", "program": "The DFT code and BoltzTraP2 26.3.1", "known_error": "In our tests on six undoped semimetals at 300 K, it had the wrong sign in four, and missed the measured coefficients by 9 to 177 μV/K. In later tests with the DFT code on ScAs and WSi₂, whose bands overlap by over 1 eV, it had the right signs, and missed their small coefficients by up to 7 μV/K. In our tests on 18 doped crystals with gaps under 1 eV in r²SCAN, it missed 76 measured coefficients by 24 μV/K in the median, and nine in ten by under 100. Our checks add no k-points between the lines that a note describes, so a value can occasionally be off by several times what they show, above all where many bands cross near an edge, as in a supercell. The valence and conduction bands come so close near the Fermi level that the interpolation may not follow them, which our checks wouldn't show. That can put the mean conductivities about 10% off, the first set's mean coefficients about 10% or 10 μV/K, whichever is more, and the other values perhaps further."}, "notes": ["The undoped values hang on the gap, and the coefficient above all on the assumption that electrons and holes have the same relaxation time.", "Each mass is that of one parabolic band with as many electrons and the same conductivity or Seebeck coefficient. Those are of the electrons alone, and count the undoped crystal's own among them.", "While one sign of carrier conducts, the coefficient depends on how the relaxation time changes with energy, and not on its length. The second set of values has scattering in proportion to the density of states, which in doped crystals missed measurements by more, nearly always falling short, and sometimes had the wrong sign.", "Doping only moves the Fermi level in the static crystal's bands, which is crude at 10²¹ per cm³. Phonon drag and polarons are left out, and whether the crystal can be so doped or so heated isn't calculated.", "The remaining notes are on the crystal's structure and ground state.", "With spin–orbit coupling a gap in r²SCAN+rVV10 is usually too narrow, so it needn't be nearer the real one than the gap without."], "caution": "Some of these results are doubtful; see the notes after them.", "structure": {"cell": {"a": 4.141, "c": 71.052}, "sites": [["Ge", "6c", 0, 0, 0.0737], ["Ge", "6c", 0, 0, 0.3088], ["As", "6c", 0, 0, 0.4569], ["Te", "3a", 0, 0, 0], ["Te", "6c", 0, 0, 0.145], ["Te", "6c", 0, 0, 0.2358], ["Te", "6c", 0, 0, 0.3822]], "relaxed_in": "r²SCAN+rVV10", "starting_structure": "a calculated one from the Materials Project"}, "values": {"net_doping_per_cm3": [1e+18, 1e+19, 1e+20, 1e+21], "seebeck_coefficient_microvolt_per_K": {"300 K": [18, -172, -104, -60], "600 K": [78, 21, -161, -106], "900 K": [59, 43, -103, -135]}, "seebeck_coefficient_with_scattering_by_density_of_states_microvolt_per_K": {"300 K": [null, 61, null, 2], "600 K": [null, null, 17, 0], "900 K": [48, 49, 47, null]}, "seebeck_coefficient_by_axis_microvolt_per_K": {"a": {"300 K": [19, -170, -102, -55], "600 K": [60, 6, -154, -95], "900 K": [43, 27, -104, -122]}, "c": {"300 K": [null, null, -133, null], "600 K": [244, 172, null, null], "900 K": [null, null, null, null]}}, "conductivity_over_relaxation_time_1e18_per_ohm_m_s": {"300 K": [0.79, 1.1, 7.0, 51], "600 K": [3.3, 3.2, 6.7, null], "900 K": [8.1, 8.0, 8.9, null]}, "conductivity_over_relaxation_time_by_axis_1e18_per_ohm_m_s": {"a": {"300 K": [1.2, 1.5, 10, 62], "600 K": [4.5, 4.4, 9.3, 58], "900 K": [10, 10, 12, 53]}, "c": {"300 K": [null, null, 0.97, null], "600 K": [1.0, 0.87, null, null], "900 K": [null, null, null, null]}}, "undoped_seebeck_coefficient_microvolt_per_K": {"300 K": 50, "600 K": 84, "900 K": 61}, "undoped_seebeck_coefficient_with_scattering_by_density_of_states_microvolt_per_K": {"300 K": null, "600 K": null, "900 K": 48}, "undoped_seebeck_coefficient_by_axis_microvolt_per_K": {"a": {"300 K": 50, "600 K": 65, "900 K": 44}, "c": {"300 K": null, "600 K": 251, "900 K": null}}, "undoped_conductivity_over_relaxation_time_1e18_per_ohm_m_s": {"300 K": 0.83, "600 K": 3.4, "900 K": 8.2}, "undoped_conductivity_over_relaxation_time_by_axis_1e18_per_ohm_m_s": {"a": {"300 K": 1.2, "600 K": 4.5, "900 K": 10}, "c": {"300 K": null, "600 K": 1.0, "900 K": null}}, "undoped_carriers_of_each_sign_per_cm3": {"300 K": 2.5e+18, "600 K": 1.5e+19, "900 K": 5.4e+19}, "fermi_level_above_the_conduction_band_bottom_eV": {"300 K": [-0.02, 0.02, 0.1, 0.33], "600 K": [-0.04, -0.03, 0.07, 0.3], "900 K": [-0.04, -0.03, 0.03, 0.27]}, "conductivity_mass_in_electron_masses": {"300 K": [0.31, 0.33, 0.4, 0.55], "600 K": [0.41, 0.42, 0.45, null], "900 K": [0.5, 0.5, 0.52, null]}, "seebeck_mass_in_electron_masses": {"300 K": [0.73, 0.79, 0.82, 2.0], "600 K": [0.9, 0.91, 0.96, 1.9], "900 K": [1.2, 1.2, 1.3, 1.8]}, "highest_power_factor_over_relaxation_time_1e10_W_per_m_K2_s": {"300 K": 19, "600 K": null, "900 K": null}, "doping_at_that_power_factor_per_cm3": {"300 K": 1e+21, "600 K": null, "900 K": null}, "seebeck_coefficient_at_that_power_factor_microvolt_per_K": {"300 K": -60, "600 K": null, "900 K": null}, "with_a_coefficient_of_at_least_100_microvolt_per_K": {"highest_power_factor_over_relaxation_time_1e10_W_per_m_K2_s": {"300 K": 8.6}, "doping_at_that_power_factor_per_cm3": {"300 K": 6e+19}, "seebeck_coefficient_at_that_power_factor_microvolt_per_K": {"300 K": -141}}, "gap_of_these_bands_eV": 0.0}, "ground_state": {"method": "r²SCAN+rVV10", "program": "dft", "energy_above_hull_meV_per_atom": 38, "magnetic_order": "none"}, "notes_on_the_results": {"notes": ["The undoped crystal's own electrons and holes change the coefficient by 10 μV/K or more up to 10¹⁹ per cm³ at 300 K, up to 10²⁰ at 600 K and up to 10²⁰ at 900 K, and the second set's often at heavier doping and lower temperature too. Those values, of which some even have their sign reversed, hang on the gap, and on giving electrons and holes the same relaxation time. r²SCAN can close a real gap.", "The bands have next to no gap or overlap, against a gap of 0.14 eV without spin–orbit coupling. A narrow gap or an overlap can change much with the method, and these results with it.", "The sums count the calculated bands' states within 1.2 eV of the band edges, with BoltzTraP2's limit on the Fermi function's argument (fd._FD_XMAX) set to 60. For the second set, our script finds the mean squared velocity at each energy in bins of 0.005 meV, on up to eight randomly shifted k-meshes.", "BoltzTraP2 interpolated the bands from 1,130 k-points that symmetry leaves distinct, and misses further points near the edges by about 3 meV. The crystal's lattice planes lie up to 23.7 Å apart, so each k-point near a band edge was put on a line of 16 across the zone, at right angles to those planes. As a check, the sums were repeated with lines of half as many, and with a Fourier series that is smoother from one line to the next, and on a coarser mesh of the interpolated bands, each time with other random shifts. That changes the given tables of Seebeck coefficients and conductivities by 5% or less, with a coefficient's size taken as at least 86 μV/K and at most 500. Any that it changes by over 5%, or doesn't give, is null, as is an axis's coefficient wherever its conductivity is. So is any mass or power factor that rests on one, or itself changes by over 10%, or whose best doping isn't settled.", "The values without an axis are for grains of all orientations side by side. It can conduct under 5% as well along c as it does at best, so the coefficient there is of little use, and a few carriers of the other sign can set it.", "The highest power factor is sought among the dopings of 10¹⁷ to 10²¹ per cm³ that give the coefficient the carriers' own sign, and leave the Fermi level within 0.5 eV of the gap. At 300 K it is still rising at one of those limits. At 300 K its coefficient is under 100 μV/K in size, so the carriers' own conduction of heat would leave a poor thermoelectric.", "The remaining notes are on the crystal's structure and ground state.", "In r²SCAN+rVV10, a gap as narrow as this crystal's is often half the real one, or less."]}, "run_times": {"this_property": ["r²SCAN single point, 2 runs (13 atoms): 8 s (49 k-points) and 14 s (169 k-points) on 4 vCPUs (Intel Xeon 6975P-C).", "r²SCAN single point with band energies, 4 runs (13 atoms, 64 k-points): from 11 s (bands at 15 k-points) to 41 s (bands at 49 k-points) on 4 vCPUs, summing to 75 s.", "r²SCAN+SOC single point with band energies, 9 runs (13 atoms, 49 k-points): from 16 s (bands at 15 k-points) to 8.1 min (bands at 194 k-points) on 16 vCPUs, summing to 29 min.", "BoltzTraP2, band interpolation and Boltzmann transport, 4 runs (13 atoms, 14 bands): from 29 s (570 irreducible k-points) to 81 s (1,130 irreducible k-points) on 4 vCPUs (AMD EPYC), summing to 4.0 min.", "Together these used 8.0 vCPU-hours."]}}